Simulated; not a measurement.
{"formula": "Nb2AuSn", "space_group": "I4/mmm", "property": "Mössbauer parameters", "of": {"nucleus": "197Au"}, "method": {"name": "r²SCAN", "program": "dft", "known_error": "Those of linear gold(I) were 11 to 38% too small, and those of square-planar gold(III) up to 1.9 mm/s off, most of all where the measured one is near zero."}, "notes": ["Spin–orbit coupling is left out, which can move the gradients at and beside Au and Sn. In our tests it moved some heavy elements' by next to nothing, and Bi's in Bi₂Se₃ by over half.", "The line was fitted to shifts from −1.47 to +2.45 mm/s, so one outside that range may be further off."], "structure": {"cell": {"a": 4.06, "c": 8.867}, "sites": [["Nb", "4d", 0, 0.5, 0.25], ["Au", "2a", 0, 0, 0], ["Sn", "2b", 0, 0, 0.5]], "relaxed_in": "r²SCAN", "starting_structure": "a calculated one from the Alexandria database"}, "values": {"sites": {"Au": {"isomer_shift_mm_per_s": null, "quadrupole_splitting_mm_per_s": -2.43, "Vzz_1e21_V_per_m2": -22.9, "asymmetry": 0, "Vzz_axis": "along c"}}}, "ground_state": {"method": "r²SCAN", "program": "dft", "energy_above_hull_meV_per_atom": 0, "magnetic_order": "none"}, "notes_on_the_results": {"notes": ["The parameters are for atoms at rest. Velocities are for the γ ray of 77.3 keV. The splitting has the sign of eQVzz, for the ground level's tabulated quadrupole moment Q of +547 mb (Stone, IAEA, INDC(NDS)-0833, 2021).", "At Au the isomer shift comes out as +3.14 mm/s.", "By Löwdin's projections in the DFT code, Au's d orbitals hold 9.50 electrons, and dxy + dx²−y² − (dxz + dyz)/2 − dz² is +0.03, with z along the axis of Vzz. These counts move charge from anions to cations, so they compare only between sites with like neighbours, and to about 0.03 electron. A positive imbalance makes Vzz more positive, but uneven p orbitals, which aren't counted, often outweigh it.", "The isomer shift is against a source in Pt, from the density at the nucleus by a straight line that is fitted to the measured shifts of 12 sites. It misses those by nearly a fifth of their range, so the shift isn't given as a value."]}, "run_times": {"this_property": ["r²SCAN single point with electric field gradients (4 atoms, 16,000 k-points): 1.8 min on 4 vCPUs (Intel Xeon).", "r²SCAN single point with electric field gradients on a coarser k-mesh as a check (4 atoms, 5,488 k-points): 35 s on 4 vCPUs (Intel Xeon).", "r²SCAN single point (4 atoms, 3,200 k-points): 20 s on 4 vCPUs (AMD EPYC).", "Together these used 11 vCPU-minutes."]}}